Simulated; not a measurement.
{"formula": "Cr2MnAl", "space_group": "F-43m", "property": "relaxed structure and formation energy", "method": {"name": "r²SCAN", "program": "dft", "known_error": "On magnetic metals in our tests, it missed measured formation enthalpies by 0.08 eV per atom and volumes by 2% on average. Its competing phases and elements may have used any of our builds. Put on one zero, their energies agreed within 0.13 meV per atom in nine of ten, but about one magnetic run in fifty ended in another state."}, "notes": ["A learned potential took the relaxation's first steps, and DFT finished it. No distortion of lower symmetry was looked for, except any that an order of spins or orbitals brings, so the crystal may be unstable against one.", "The hull is built from a list of measured and predicted phases of these elements, in the same method. Most of those were relaxed by a learned potential and then loosely by DFT, which in a few left the potential's cell as it was.", "In our tests the cohesive energies of 22 transition metals missed by 0.4 eV per atom on average, and a compound carries its elements' errors in proportion.", "The states at the Fermi level are averaged over about 0.1 eV.", "A label such as Cr1 counts that element's sites, in the structure's order.", "The formation energy is relative to antiferromagnetic bcc Cr, antiferromagnetic δ-Mn (lower in r²SCAN than its usual form) and fcc Al.", "Our list of phases has no other structure of this formula, so none was compared.", "r²SCAN puts the magnetic metals Cr, Fe and Co too low in energy beside many of their compounds, so one that has been made can seem unstable, most of all where that element is among its competing phases. In our tests, the formation energies of CoSb, Co₂P, Zr₂Co, HfCo₂, FeGe, FeSi and Cr₃Si lay about 0.1 to 0.2 eV per atom above measured ones, but those of Pt's alloys with Cr or Fe (CrPt₃, FePt, FePt₃ and Fe₃Pt) lay about as far below.", "r²SCAN can give a metal moments that are too large, or that the real one lacks, and can choose the wrong order.", "r²SCAN's large moments on Cr made several metals' volumes over 5% too large in our tests."], "structure": {"cell": {"a": 6.093}, "sites": [["Cr", "4a", 0, 0, 0], ["Cr", "4c", 0.25, 0.25, 0.25], ["Mn", "4b", 0.5, 0.5, 0.5], ["Al", "4d", 0.75, 0.75, 0.75]], "relaxed_in": "r²SCAN", "before_relaxation": {"source": "a calculated one from the Open Quantum Materials Database", "space_group": "F-43m", "cell": {"a": 5.809}, "sites": [["Cr", "4a", 0, 0, 0], ["Cr", "4c", 0.25, 0.25, 0.25], ["Mn", "4b", 0.5, 0.5, 0.5], ["Al", "4d", 0.75, 0.75, 0.75]]}}, "values": {"formation_energy_eV_per_atom": -0.108, "energy_above_hull_meV_per_atom": 54, "cohesive_energy_eV_per_atom": 3.56, "band_gap_eV": 0.0, "states_at_fermi_level_per_eV_per_atom": 0.43, "unenhanced_sommerfeld_coefficient_mJ_per_K2_per_mol_of_atoms": 1.02, "density_g_per_cm3": 5.46, "volume_Å3_per_atom": 14.13, "magnetic_order": "ferrimagnetic", "kind_of_order_is_decided_in_this_method": true, "net_moment_μB_per_formula_unit": 3.9, "dimensions_of_bonding": 3, "is_polar": false, "nearest_neighbours_Å": {"Cr–Al": 2.64, "Cr–Mn": 2.64}, "neighbours": {"Cr1": "4 Al at 2.64 Å, 4 Cr at 2.64 Å and 6 Mn at 3.05 Å", "Cr2": "4 Mn at 2.64 Å, 4 Cr at 2.64 Å and 6 Al at 3.05 Å", "Mn": "10 Cr (4 at 2.64 and 6 at 3.05 Å) and 4 Al at 2.64 Å", "Al": "10 Cr (4 at 2.64 and 6 at 3.05 Å) and 4 Mn at 2.64 Å"}, "lowest_mixture_of_other_formulas": [{"formula": "MnAl", "space_group": "P4/mmm", "share_of_atoms": 0.5, "formation_energy_eV_per_atom": -0.324, "structure_is_from": "the Materials Project"}, {"formula": "Cr", "share_of_atoms": 0.5}], "energy_above_that_mixture_meV_per_atom": 54}, "run_times": {"relaxation_and_ground_state": ["The learned potential PET-OMat, first guess at the structure, which DFT may not use (4 atoms): 10 s on 4 vCPUs (AMD EPYC).", "r²SCAN single point, 3 runs (4 atoms, spin-polarised): from 12 s (6×6×6 k-mesh) to 2.3 min (1,024 k-points, light settings) on 4 vCPUs (Intel Xeon), summing to 4.3 min.", "r²SCAN relaxation, 2 runs (4 atoms, 9×9×9 k-mesh, spin-polarised): 9 s (2 steps) and 10 s (6 steps) on 4 vCPUs (Intel Xeon).", "r²SCAN relaxation, 3 runs (spin-polarised): from 11 s to 17 s (both of those: 4 atoms, 16×16×16 k-mesh, 4 steps) on 16 vCPUs, summing to 40 s.", "r²SCAN single point, 16 runs (light settings): from 4 s (4 atoms, 1,024 k-points) to 53 s (8 atoms, 512 k-points, spin-polarised) on 4 vCPUs (Intel Xeon), summing to 2.6 min.", "r²SCAN relaxation, 3 runs (4 atoms, spin-polarised): from 6 s (9×9×9 k-mesh, 6 steps) to 86 s (16×16×16 k-mesh, 5 steps) on 4 vCPUs, summing to 2.2 min.", "r²SCAN single point, 5 runs (spin-polarised, light settings): from 12 s to 54 s (both of those: 4 atoms, 9×9×9 k-mesh) on 4 vCPUs (Intel Xeon), summing to 2.5 min.", "r²SCAN relaxation (4 atoms, 9×9×9 k-mesh, spin-polarised, 3 steps): 81 s on 4 vCPUs (Intel Xeon).", "r²SCAN single point with band energies, 3 runs (4 atoms, 16×16×16 k-mesh, spin-polarised): from 27 s (bands at 27 k-points) to 66 s (bands at 132 k-points) on 4 vCPUs (Intel Xeon), summing to 2.1 min.", "Together these used 72 vCPU-minutes."]}}